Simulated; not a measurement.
{"formula": "Y4GaS2", "space_group": "Cmcm", "property": "relaxed structure and formation energy", "method": {"name": "r²SCAN", "program": "dft", "known_error": "On compounds other than oxides and halides in our tests, it missed measured formation enthalpies by 0.06 eV per atom and volumes by 1.6% on average. Its competing phases and elements may have used one too. Put on one zero, their energies agreed within 0.13 meV per atom in nine of ten, but about one magnetic run in fifty ended in another state."}, "notes": ["A learned potential took the relaxation's first steps, and DFT finished it. No distortion of lower symmetry was looked for, except any that an order of spins or orbitals brings, so the crystal may be unstable against one.", "The hull is built from a list of measured and predicted phases of these elements, in the same method. Most of those were relaxed by a learned potential and then loosely by DFT, which in a few left the potential's cell as it was.", "In our tests the cohesive energies of 22 transition metals missed by 0.4 eV per atom on average, and a compound carries its elements' errors in proportion.", "The states at the Fermi level are averaged over about 0.1 eV.", "A label such as Y1 counts that element's sites, in the structure's order.", "The formation energy is relative to hcp Y (ferromagnetic in r²SCAN, unlike the real metal; the moments lower that metal by about 40 meV per Y atom), α-Ga and orthorhombic S₈.", "Our list of phases has no other structure of this formula, so none was compared."], "caution": "Some of these results are doubtful; see the notes after them.", "values": {"formation_energy_eV_per_atom": -1.546, "energy_above_hull_meV_per_atom": 2, "cohesive_energy_eV_per_atom": 5.15, "band_gap_eV": 0.0, "states_at_fermi_level_per_eV_per_atom": 0.59, "unenhanced_sommerfeld_coefficient_mJ_per_K2_per_mol_of_atoms": 1.39, "density_g_per_cm3": 4.82, "volume_Å3_per_atom": 24.09, "magnetic_order": "ferromagnetic", "kind_of_order_is_decided_in_this_method": false, "net_moment_μB_per_formula_unit": 0.21, "dimensions_of_bonding": 3, "is_polar": false, "nearest_neighbours_Å": {"Y–S": 2.69, "Y–Ga": 2.94}, "neighbours": {"Y1": "4 S at 2.74 Å and 2 Ga at 3.62 Å [YS₄ square]", "Y2": "2 S at 2.72 Å and 2 Ga at 2.94 Å", "Y3": "3 S (1 at 2.69 and 2 at 2.75 Å), 2 Ga at 3.03 Å and 1 Y at 3.45 Å", "Ga": "8 Y (2 at 2.94, 4 at 3.03 and 2 at 3.62 Å)", "S": "6 Y at 2.69 to 2.75 Å [SY₆ octahedron]"}, "shortest_distances_of_other_pairs_Å": {"Ga–Ga": 3.9}, "lowest_mixture_of_other_formulas": [{"formula": "Y4GaS3", "space_group": "I4/mmm", "share_of_atoms": 0.762, "formation_energy_eV_per_atom": -1.93, "structure_is_from": "Alexandria"}, {"formula": "Y3Ga2", "space_group": "I4/mcm", "share_of_atoms": 0.119, "formation_energy_eV_per_atom": -0.653, "structure_is_from": "the Materials Project"}, {"formula": "Y", "share_of_atoms": 0.119}], "energy_above_that_mixture_meV_per_atom": 2}, "structure": {"cell": {"a": 3.901, "b": 12.951, "c": 13.351}, "sites": [["Y", "4a", 0, 0, 0], ["Y", "4c", 0, 0.4388, 0.25], ["Y", "8f", 0, 0.2716, 0.6207], ["Ga", "4c", 0, 0.1087, 0.25], ["S", "8f", 0, 0.3644, 0.0598]], "relaxed_in": "r²SCAN", "before_relaxation": {"source": "a calculated one from the Alexandria database", "space_group": "Cmcm", "cell": {"a": 3.906, "b": 12.959, "c": 13.394}, "sites": [["Y", "4a", 0, 0, 0], ["Y", "4c", 0, 0.4385, 0.25], ["Y", "8f", 0, 0.2717, 0.6203], ["Ga", "4c", 0, 0.1089, 0.25], ["S", "8f", 0, 0.3642, 0.0602]]}}, "notes_on_the_results": {"notes": ["Its moments are too faint for the states to be ranked, so the kind of order isn't decided.", "Through its 4 S, Y1 shares edges with 4 Y, and corners with 12 Y (Y–S–Y 91 to 180°). Through its 2 S, Y2 shares corners with 10 Y (Y–S–Y 87 to 174°). Through its 3 S, Y3 shares edges with 3 Y, and corners with 9 Y (Y–S–Y 87 to 180°). That count leaves out Ga.", "The relaxed crystal is itself among the listed phases, one from Alexandria.", "DFT often gives a metal weak moments that the real one lacks, so this one's may not be real."]}, "run_times": {"relaxation_and_ground_state": ["The learned potential PET-MAD, first guess at the structure, which DFT may not use (14 atoms): 11 s on 4 vCPUs (AMD EPYC).", "r²SCAN single point, 7 runs (14 atoms): from 16 s (96 k-points, light settings) to 1.7 min (96 k-points, spin-polarised, light settings) on 4 vCPUs (AMD EPYC), summing to 6.6 min.", "r²SCAN single point, 4 runs (spin-polarised): from 29 s (14 atoms, 96 k-points, light settings) to 51 s (28 atoms, 48 k-points, light settings) on 16 vCPUs (AMD EPYC), summing to 2.6 min.", "r²SCAN relaxation (14 atoms, 180 k-points, spin-polarised, 5 steps): 44 s on 16 vCPUs (AMD EPYC).", "r²SCAN single point with band energies (14 atoms, 324 k-points, bands at 124 k-points, spin-polarised): 67 s on 16 vCPUs (AMD EPYC).", "Together these used 98 vCPU-minutes."]}}